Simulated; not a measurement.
{"formula": "Cu3NpBr8", "space_group": "R-3m", "property": "magnetic ground state among collinear orders", "method": {"name": "r²SCAN+rVV10", "program": "dft", "known_error": "On compounds of Ce, Yb and the actinides in our tests, it told rightly whether a magnet has a net moment or is an antiferromagnet in 29 of 41, and gave moments to 30 of 43 that have no magnetic order."}, "notes": ["The moments are spins alone, and a site's is that within a sphere whose radius is about 0.4 of its atom's shortest bond.", "A label such as Br1 counts that element's sites, in the structure's order.", "The values with spin–orbit coupling rest on a further run, with no atom moved and the spins started along c. All the others leave it out. A small change in an actinide's spin doesn't show that the coupling matters little.", "The polarisation is averaged over about 0.1 eV.", "r²SCAN binds monovalent Cu in halides too weakly against divalent Cu and the metal, by 0.3 to 0.5 eV for each Cu atom in our tests against measurement. So it makes the real CuCl, CuBr and CuI unstable, and halides with less Cu too stable.", "A partly filled 5f shell has several states in r²SCAN, and a calculation can end in one that is up to 0.1 eV per atom above the lowest, with another gap and another ranking of the magnetic orders.", "The moments on neptunium are the spins alone, without the orbital moment, which opposes the spin and is usually as large or larger. The real moments on neptunium, and their order, may be quite different, or they may vanish.", "Without a U, r²SCAN+rVV10 can turn an insulating oxide or halide with moments into a metal.", "r²SCAN+rVV10 can give a metal moments that are too large, or that the real one lacks, and can choose the wrong order."], "caution": "Some of these results are doubtful; see the notes after them.", "values": {"magnetic_order": "ferromagnetic", "kind_of_order_is_decided_in_this_method": false, "net_moment_μB_per_formula_unit": 2.0, "magnetisation_T": 0.074, "site_moments_μB": {"Cu": -0.23, "Np": 3.02, "Br1": -0.08, "Br2": -0.05}, "spin_polarisation_at_fermi_level_percent": 100, "whole_band_gap_of_the_insulating_spin_eV": 1.55, "with_spin_orbit": {"sizes_of_spin_moments_μB": {"Cu": 0.23, "Np": 2.85}, "net_spin_moment_μB_per_formula_unit": 1.89}, "without_it_on_the_same_k_points": {"sizes_of_spin_moments_μB": {"Cu": 0.24, "Np": 3.01}, "net_spin_moment_μB_per_formula_unit": 2.0}}, "structure": {"cell": {"a": 7.557, "c": 19.089}, "sites": [["Cu", "9d", 0.5, 0, 0.5], ["Np", "3b", 0, 0, 0.5], ["Br", "6c", 0, 0, 0.2316], ["Br", "18h", 0.1643, 0.8357, 0.0797]], "relaxed_in": "r²SCAN+rVV10", "starting_structure": "a calculated one from the Alexandria database"}, "ground_state": {"method": "r²SCAN+rVV10", "program": "dft", "energy_above_hull_meV_per_atom": 52}, "notes_on_the_results": {"notes": ["By their coarse meshes of k-points, the list's energies can be several meV off.", "The crystal's relaxation moved far from the starting structure.", "The crystal's relaxation began in space group C2/m with 12 atoms in the primitive cell, and ended within 0.03 Å of the higher symmetry of space group R-3m.", "The magnetic order is undecided, since the runs disagree on how the lowest states rank. One of them has a net moment of 3.3 μB per formula unit, and the values are for another.", "This is the lowest state found from 13 collinear starts. The list's distances and energies, per Np, are from rougher runs with fewer k-points, on the structure relaxed from parallel spins. With the full k-points, the best other state lies 176 meV per Np higher. Relaxing the crystal in its magnetic order failed or led to another order, so its structure is not its own minimum. The list leaves out further states, from −106 up.", "The spins lie far apart for so large a coupling. So the final difference probably comes from a distortion or a state that only one of the orders reached.", "It is a half-metal, with its gap in the minority spin. r²SCAN puts the filled 5f levels of neptunium too high and the empty ones too low, which can close a gap, and then makes its magnetic order and spin polarisation unreliable."]}}